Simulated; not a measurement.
{"formula": "Sc2CuAl", "space_group": "Fm-3m", "property": "plasma frequency and Fermi velocity", "method": {"name": "r²SCAN", "program": "The DFT code and BoltzTraP2 26.3.1", "known_error": "In our tests on 28 metals, its plasma frequencies missed the measured ones by 13% in the median and were mostly too high, most of all in the magnets Fe and FeSn, at 1.7 and 2.6 times the measured."}, "notes": ["BoltzTraP2 interpolated the bands from 624 irreducible k-points. The sums over the Fermi surface are at 300 K, without spin–orbit coupling. The plasma frequency is Drude's, unscreened. All electrons are taken to have one mean free path λ, which isn't calculated. Correlations that make electrons heavier are left out."], "caution": "The crystal's structure or ground state is in some doubt; see the notes after the results.", "structure": {"cell": {"a": 6.66}, "sites": [["Sc", "8c", 0.25, 0.25, 0.25], ["Cu", "4a", 0, 0, 0], ["Al", "4b", 0.5, 0.5, 0.5]], "relaxed_in": "r²SCAN", "starting_structure": "a calculated one from the Materials Project"}, "values": {"plasma_frequency_eV": 3.71, "rms_fermi_velocity_1e5_m_per_s": 4.01, "resistivity_times_mean_free_path_1e-16_ohm_m2": 14.9}, "ground_state": {"method": "r²SCAN", "program": "dft", "energy_above_hull_meV_per_atom": 43, "magnetic_order": "none"}, "notes_on_the_results": {"notes": ["On their own k-mesh, these sums have 0.60 states per eV and atom at the Fermi level.", "The remaining notes are on the crystal's structure and ground state.", "Another structure of this formula, one from Alexandria in space group P4/mmm, lies 30 meV per atom below the crystal."]}, "run_times": {"this_property": ["r²SCAN single point with band energies, 7 runs (4 atoms, 9×9×9 k-mesh): from 5 s (bands at 45 k-points) to 23 s (bands at 624 k-points) on 4 vCPUs (Intel Xeon), summing to 83 s.", "BoltzTraP2, band interpolation and Boltzmann transport, 4 runs (4 atoms, 4 bands): from 4 s (104 irreducible k-points) to 15 s (624 irreducible k-points) on 4 vCPUs (AMD EPYC), summing to 30 s.", "Together these used 7.5 vCPU-minutes."]}}